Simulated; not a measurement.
{"formula": "TbAs", "space_group": "Fm-3m", "property": "Bader charges", "method": {"name": "r²SCAN, with Bader's analysis of the density", "program": "our DFT code", "known_error": "In our tests on ten compounds of lanthanides with 4f in the core, our DFT code's charge on the lanthanide was 0.03 to 0.08 e higher than VASP's, and no other element's differed by more."}, "notes": ["A Bader charge is not an oxidation state: in a salt it's usually smaller, and in an alloy it also counts how the atoms share the space.", "Our own script averages the atoms' charges, and gives any maximum of the density on a bond between two like atoms of a non-metal or metalloid to those atoms.", "Electrons between the atoms, as in an electride, count as an atom's unless the density has a maximum there.", "The remaining notes are on the crystal's structure and ground state.", "Tb is calculated as trivalent, with its 4f electrons held in the core, so their moment and levels are left out. Its PAW file is pslibrary's, regenerated with an added f projector that was set by agreement with VASP."], "structure": {"cell": {"a": 5.835}, "sites": [["Tb", "4a", 0, 0, 0], ["As", "4b", 0.5, 0.5, 0.5]], "relaxed_in": "r²SCAN", "starting_structure": "a measured one from the Crystallography Open Database"}, "values": {"mean_charges_e": {"Tb": 1.72, "As": -1.72}, "mean_basin_volumes_Å3": {"Tb": 17.3, "As": 32.3}}, "ground_state": {"method": "r²SCAN", "program": "our DFT code", "energy_above_hull_meV_per_atom": 0, "magnetic_order_without_4f_moments": "none"}, "run_times": {"this_property": ["Our DFT code, r²SCAN single point with Bader charges (2 atoms, 16×16×16 k-mesh): 6 s on 4 vCPUs (AMD EPYC)."]}}